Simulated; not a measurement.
{"formula": "V2WO6", "space_group": "P4_2/mnm", "property": "Raman spectrum", "method": {"name": "harmonic modes at Γ, from force constants by displacements in r²SCAN+U", "program": "The DFT code, with our own scripts for the modes and their symmetries", "known_error": "In our tests on 11 magnets with a gap, ten of them with a U, half of 62 measured Raman lines were met within 1.2%, and nine in ten within 3.8%."}, "notes": ["Scattering by magnons is left out.", "The values leave out spin–orbit coupling.", "The remaining notes are on the crystal's structure and ground state.", "In our tests on oxides, the gap in r²SCAN with a U missed measured ones by 0.5 eV on average, and was about as often too wide as too narrow.", "r²SCAN+U can choose the wrong magnetic order, or give one to a crystal that really has none."], "values": {"lines_allowed_by_symmetry": 16, "strongest_line_cm-1": null, "strongest_line_percent_of_area": null, "strongest_line_efficiency_1e-9_per_cm_per_sr": null, "total_efficiency_1e-9_per_cm_per_sr": null, "lines": [{"frequency_cm-1": 148, "symmetry": "B1g", "kinetic_energy_and_motion": "O 100%"}, {"frequency_cm-1": 188, "symmetry": "Eg", "kinetic_energy_and_motion": "V 79%, O 21%"}, {"frequency_cm-1": 269, "symmetry": "Eg", "kinetic_energy_and_motion": "V 68%, O 32%"}, {"frequency_cm-1": 302, "symmetry": "Eg", "kinetic_energy_and_motion": "O 66%, V 34%"}, {"frequency_cm-1": 325, "symmetry": "B2g", "kinetic_energy_and_motion": "V 83%, O 17%"}, {"frequency_cm-1": 335, "symmetry": "A1g", "kinetic_energy_and_motion": "V 98%"}, {"frequency_cm-1": 364, "symmetry": "Eg", "kinetic_energy_and_motion": "O 91%; stretches V–O"}, {"frequency_cm-1": 423, "symmetry": "B1g", "kinetic_energy_and_motion": "O 100%"}, {"frequency_cm-1": 444, "symmetry": "Eg", "kinetic_energy_and_motion": "O 92%; stretches V–O"}, {"frequency_cm-1": 532, "symmetry": "A1g", "kinetic_energy_and_motion": "O 99%; stretches V–O"}, {"frequency_cm-1": 605, "symmetry": "Eg", "kinetic_energy_and_motion": "O 97%; stretches W–O and V–O"}, {"frequency_cm-1": 611, "symmetry": "B2g", "kinetic_energy_and_motion": "O 100%; stretches W–O and V–O"}, {"frequency_cm-1": 616, "symmetry": "B2g", "kinetic_energy_and_motion": "O 84%, V 16%; stretches V–O"}, {"frequency_cm-1": 636, "symmetry": "A1g", "kinetic_energy_and_motion": "O 100%; stretches W–O and V–O"}, {"frequency_cm-1": 825, "symmetry": "A1g", "kinetic_energy_and_motion": "O 100%; stretches W–O and V–O"}, {"frequency_cm-1": 843, "symmetry": "B2g", "kinetic_energy_and_motion": "O 99%; stretches W–O and V–O"}], "optical_modes_by_where_symmetry_allows_them": {"Raman": "4A1g + 2B1g + 4B2g + 6Eg", "infrared": "4A2u + 8Eu", "neither Raman nor infrared": "A1u + 2A2g + 5B1u + B2u"}}, "structure": {"cell": {"a": 4.627, "c": 8.963}, "sites": [["V", "4e", 0, 0, 0.3345], ["W", "2a", 0, 0, 0], ["O", "4f", 0.2924, 0.2924, 0], ["O", "8j", 0.3025, 0.3025, 0.3408]], "relaxed_in": "r²SCAN+U (U = 1 eV on V and 3 eV on W)", "starting_structure": "a measured one from the Crystallography Open Database"}, "ground_state": {"method": "r²SCAN+U", "program": "dft", "energy_above_hull_meV_per_atom": 0, "magnetic_order": "antiferromagnetic"}, "notes_on_the_results": {"notes": ["The lines' areas aren't calculated. The DFT code gives a magnet's only in a GGA, and in PBEsol without a U this one has no gap, or almost none.", "A separate calculation of its harmonic spectrum, by frozen waves, found no imaginary mode at its own wavevectors."]}, "run_times": {"this_property": ["r²SCAN+U finite-difference Γ-point phonons with their ground state, 2 runs (18 atoms, spin-polarised): 12 min (128 k-points) and 27 min (486 k-points) on 16 vCPUs (AMD EPYC).", "PBEsol single point (18 atoms, 75 k-points, spin-polarised): 14 s on 4 vCPUs (AMD EPYC).", "Together these used 10 vCPU-hours."]}}